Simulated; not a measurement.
{"formula": "YTaB4", "space_group": "P6/mmm", "property": "orbital make-up of the electronic states", "method": {"name": "r²SCAN, with Löwdin's projections of the states", "program": "our DFT code", "known_error": "In our tests on 61 crystals, our DFT code and VASP agreed within 0.05 eV on a centre and 1 point on a share nine times in ten, but another choice of orbitals often changes a share by 10 to 60% of itself, and typically moves a centre by 0.1 eV, or by 0.3 for an early metal's d and 0.7 for a metal's p."}, "notes": ["Our DFT code projects the states on free atoms' orbitals, made orthogonal by Löwdin's method, and our own script averages over energy, so counts and shares are approximate.", "A shell's centre is the mean energy of the middle 80% of its filled states, over all its element's atoms, and its marks are the means around their 10% and 90% points. Its count includes its share of the bonds, so a formally empty shell has one too.", "Energies are from the Fermi level, and states are counted down to −17 eV. A shell may have gaps between its marks, so its centre is a mean and needn't be a level. Weight in a distant band can pull a mark far out, and the centre too.", "Densities of states are of both spins, and are converged to about 5%, except beside narrow peaks and in dips. Those at the Fermi level are averaged over about 0.1 eV, so beside a steep edge they take in its tail.", "The rest of the states lies in shells that aren't named, such as most elements' outer s, or in no orbital, as between the atoms. Most metals' empty p shells aren't projected on, so their neighbours' counts and shares take in part of that weight.", "The d shell of Y is wide enough to take in part of the neighbours' states, so its weight in the filled states and at the Fermi level can be too high.", "These states are calculated without spin–orbit coupling, which would split Ta 5d."], "values": {"filled_shells": {"Y 4d": {"electrons_per_atom": 2.2, "centre_eV": -3.31, "lower_mark_eV": -9.6, "upper_mark_eV": -0.9}, "Ta 5d": {"electrons_per_atom": 3.8, "centre_eV": -4.59, "lower_mark_eV": -9.8, "upper_mark_eV": -1.3}, "B 2p": {"electrons_per_atom": 2.5, "centre_eV": -5.15, "lower_mark_eV": -9.8, "upper_mark_eV": -2.4}}, "states_at_the_fermi_level_per_eV_per_atom": 0.15, "mean_states_per_eV_per_atom_in_ranges_from_the_fermi_level": {"−1.5 to 0 eV": 0.15, "−0.3 to 0 eV": 0.1, "0 to 0.3 eV": 0.17, "0 to 1.5 eV": 0.24}, "shares_at_the_fermi_level_percent": {"Ta 5d": 42, "Y 4d": 27, "B 2p": 27, "the rest": 4}, "states_at_the_fermi_level_per_eV_per_atom_of_its_element": {"Y 4d": 0.24, "Ta 5d": 0.37, "B 2p": 0.06}}, "structure": {"cell": {"a": 3.139, "c": 7.26}, "sites": [["Y", "1a", 0, 0, 0], ["Ta", "1b", 0, 0, 0.5], ["B", "4h", "1/3", "2/3", 0.2728]], "relaxed_in": "r²SCAN", "starting_structure": "a calculated one from the Open Quantum Materials Database"}, "ground_state": {"method": "r²SCAN", "program": "our DFT code", "energy_above_hull_meV_per_atom": 0, "magnetic_order": "none"}, "notes_on_the_results": {"notes": ["Within 1.5 eV of the Fermi level the density of states, per eV and atom and averaged over about 0.1 eV, is highest (0.36) at +1.10 eV. Within 1.5 eV of the Fermi level it is lowest (0.059) at −0.40 eV."]}, "run_times": {"this_property": ["Our DFT code, r²SCAN single point with density of states (6 atoms, 845 k-points, 5,184-point k-mesh for the density of states): 15 s on 4 vCPUs (AMD EPYC)."]}}